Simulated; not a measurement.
{"formula": "La8Bi3SbTe4", "space_group": "R-3m", "property": "Bader charges", "method": {"name": "r²SCAN+rVV10, with Bader's analysis of the density", "program": "our DFT code", "known_error": "In our tests on over 100 crystals, our DFT code's and VASP's mean charges of an element differed by 0.01 e in the median, and by about 0.3 e at most, in perchlorates, where our DFT code's match a calculation with all the electrons."}, "notes": ["A Bader charge is not an oxidation state: in a salt it's usually smaller, and in an alloy it also counts how the atoms share the space.", "Our own script averages the atoms' charges, and gives any maximum of the density on a bond between two like atoms of a non-metal or metalloid to those atoms.", "Electrons between the atoms, as in an electride, count as an atom's unless the density has a maximum there.", "The values leave out spin–orbit coupling."], "structure": {"cell": {"a": 9.26, "c": 22.544}, "sites": [["La", "6c", 0, 0, 0.2494], ["La", "18h", 0.165, 0.835, 0.582], ["Bi", "9d", 0.5, 0, 0.5], ["Sb", "3b", 0, 0, 0.5], ["Te", "3a", 0, 0, 0], ["Te", "9e", 0.5, 0, 0]], "relaxed_in": "r²SCAN+rVV10", "starting_structure": "a calculated one from the Alexandria database"}, "values": {"mean_charges_e": {"La": 1.54, "Bi": -1.63, "Sb": -1.73, "Te": -1.42}, "mean_basin_volumes_Å3": {"La": 24.9, "Bi": 45.9, "Sb": 44.8, "Te": 44.0}}, "ground_state": {"method": "r²SCAN+rVV10", "program": "our DFT code", "energy_above_hull_meV_per_atom": 3, "magnetic_order": "none"}, "run_times": {"this_property": ["Our DFT code, r²SCAN+rVV10 single point with Bader charges (16 atoms, 432 k-points): 44 s on 16 vCPUs (AMD EPYC)."]}}